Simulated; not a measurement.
{"formula": "CaCN2", "space_group": "R-3m", "property": "Raman spectrum", "method": {"name": "harmonic modes at Γ, from force constants, Born charges and Raman tensors by perturbation theory in r²SCAN, with Placzek's formula for a powder's areas at 532 nm and 300 K, off resonance", "program": "Our DFT code, with our own scripts for the modes, their symmetries and their areas", "known_error": "In our tests on 40 insulators, half of 110 measured Raman lines were met within 1.4%, and nine in ten within 7%; the line of largest area was the one that is measured strongest in 8 of 10 crystals (whose spectra we took from memory), and no efficiency was set against a measured one."}, "notes": ["Strongest means of largest area. Widths aren't calculated, and a narrow line may stand taller.", "Only a few kinds of bond are examined in naming a mode's motion, so it may also stretch others.", "The remaining notes are on the crystal's structure and ground state.", "The gap in r²SCAN is typically 20 to 30% too narrow, by our tests."], "values": {"lines_allowed_by_symmetry": 2, "strongest_line_cm-1": 249, "strongest_line_percent_of_area": 77, "strongest_line_efficiency_1e-9_per_cm_per_sr": 440, "total_efficiency_1e-9_per_cm_per_sr": 570, "lines": [{"frequency_cm-1": 249, "symmetry": "Eg", "area_percent_of_strongest": 100, "kinetic_energy_and_motion": "N 100%; turns CN₂ groups"}, {"frequency_cm-1": 1322, "symmetry": "A1g", "area_percent_of_strongest": 30, "kinetic_energy_and_motion": "N 100%; stretches C–N symmetrically"}], "optical_modes_by_where_symmetry_allows_them": {"Raman": "A1g + Eg", "infrared": "2A2u + 2Eu"}, "mean_electronic_permittivity": 3.2}, "structure": {"cell": {"a": 3.683, "c": 14.795}, "sites": [["Ca", "3a", 0, 0, 0], ["C", "3b", 0, 0, 0.5], ["N", "6c", 0, 0, 0.417]], "relaxed_in": "r²SCAN", "starting_structure": "a measured one from the Crystallography Open Database"}, "measured": ["The measured highest infrared-active phonon that isn't an LO mode is 2031 cm⁻¹, by infrared spectroscopy, on a powder in a KBr pellet (Reckeweg and DiSalvo, Zeitschrift für Naturforschung B, 2008).", "A measured frequency includes anharmonicity, which a harmonic one leaves out, and a mode that the measurement doesn't see can lie higher."], "ground_state": {"method": "r²SCAN", "program": "our DFT code", "energy_above_hull_meV_per_atom": 0, "magnetic_order": "none"}, "repeats": [{"of": "the Raman spectrum", "report": ["The force constants were calculated again, by displacements in VASP with r²SCAN, on the first calculation's structure, with no atom relaxed again. The highest mode lies at 2072 cm⁻¹. The line at 249 cm⁻¹ moves to 250. Both programs then gave strengths in PBEsol, VASP from the permittivity with the atoms moved along a mode, and VASP's is 0.99 times our DFT code's for the line at 250 cm⁻¹. With the new frequencies, the strongest line is then at 250 cm⁻¹, and has an efficiency of 438 × 10⁻⁹ per cm and steradian. VASP repeated the strength of one line alone, and any other line keeps the first calculation's, at its new frequency. A repeated strength is our DFT code's in r²SCAN, scaled by the two programs' ratio in PBEsol, so an error that our DFT code makes only in r²SCAN would go unseen.", "A value that rests on strengths which weren't repeated (here the scattering efficiency of all the Raman lines above 50 cm⁻¹, longitudinal ones aside; the share of the strongest Raman line in the spectrum's area) isn't checked by this."], "run_times": {"this_calculation": ["Our DFT code, PBEsol DFPT Raman tensors and χ⁽²⁾ with their ground state (4 atoms, 5×5×5 k-mesh, 8×8×8 k-mesh for the density and further k-points of its own for the field's response): 9 s on 16 vCPUs (Intel Xeon)."]}}], "notes_on_the_results": {"notes": ["A separate calculation of its harmonic spectrum, by frozen waves, found no imaginary mode at its own wavevectors."]}, "run_times": {"this_property": ["Our DFT code, r²SCAN DFPT Γ-point phonons, permittivity and Born charges with their ground state (4 atoms, 196 k-points, further k-points of its own for the field's response): 13 s on 4 vCPUs (AMD EPYC).", "Our DFT code, r²SCAN DFPT Raman tensors and χ⁽²⁾ with their ground state (4 atoms, 5×5×5 k-mesh, 6×6×6 k-mesh for the density and further k-points of its own for the field's response): 9 s on 16 vCPUs (Intel Xeon).", "Together these used 3.3 vCPU-minutes."]}}